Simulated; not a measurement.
{"formula": "LaPd2As2", "space_group": "I4/mmm", "property": "relaxed structure and ground state", "method": {"name": "revPBE+D3", "program": "dft", "in_general": "The crystal is relaxed with density functional theory in a plane-wave PAW code, using revPBE+D3, with spin. That is revPBE, a GGA functional, with the D3(BJ) correction for dispersion forces. DFT starts from a learned potential's guess (PET-MAD or PET-OMat) where that lies near the starting structure, and from the starting structure too where the guess goes far. A few collinear magnetic orders are tried wherever a moment survives, and the relaxation keeps the starting symmetry unless such an order lowers it. All this is at 0 K, for perfectly ordered crystals, without zero-point energy, spin–orbit coupling or a Hubbard U."}, "structure": {"cell": {"a": 4.235, "c": 10.427}, "sites": [["La", "2a", 0, 0, 0], ["Pd", "4d", 0, 0.5, 0.25], ["As", "4e", 0, 0, 0.3817]], "relaxed_in": "revPBE+D3", "starting_structure": "a calculated one from the Materials Project", "before_relaxation": {"space_group": "I4/mmm", "cell": {"a": 4.33, "c": 10.443}, "sites": [["La", "2a", 0, 0, 0], ["Pd", "4d", 0, 0.5, 0.25], ["As", "4e", 0, 0, 0.3796]]}}, "values": {"volume_Å3_per_atom": 18.7, "density_g_per_cm3": 8.91, "formation_energy_eV_per_atom": -0.927, "band_gap_eV": 0.0, "magnetic_order": "none"}, "notes_on_the_results": {"notes": ["Relaxed LaPd₂As₂: space group I4/mmm, 5 atoms in the primitive cell, 18.70 Å³ per atom, 8.91 g/cm³", "Neighbours: La has 8 As at 3.24 Å and 8 Pd at 3.36 Å [2 more As at 3.98 Å]. Pd has 4 As at 2.52 Å, 4 Pd at 2.99 Å and 4 La at 3.36 Å [PdAs₄ tetrahedron, angles 107 to 114°]. As has 1 As at 2.47 Å, 4 Pd at 2.52 Å and 4 La at 3.24 Å.", "Formation energy: −0.927 eV per atom, from double hcp La (space group P6_3/mmc), fcc Pd (space group Fm-3m) and grey As (space group R-3m).", "Magnetism: no moments. No lower state came from starting with parallel spins.", "Band gap (revPBE+D3): none, so it is a metal. The density of states at the Fermi level, averaged over about 0.1 eV, is 0.30 per eV per atom."]}, "run_times": {"this_calculation": ["revPBE+D3 single point, 5 runs (5 atoms): from 5 s (128 k-points, spin-polarised) to 8 s (972 k-points) on 4 vCPUs (Intel Xeon), summing to 31 s.", "revPBE+D3 relaxation, 2 runs (5 atoms): 13 s (400 k-points, 6 steps) and 18 s (972 k-points, 5 steps) on 4 vCPUs (Intel Xeon).", "revPBE+D3 single point with band energies (5 atoms, 512 k-points, bands at 210 k-points): 10 s on 4 vCPUs (Intel Xeon).", "s-dftd3, D3 dispersion energies at several volumes (5 atoms): 1 s on 4 vCPUs (AMD EPYC).", "Together these used 4.9 vCPU-minutes."]}}